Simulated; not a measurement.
{"formula": "La4AuAsSe2", "space_group": "P2/m", "property": "plasma frequency and Fermi velocity", "method": {"name": "r²SCAN+rVV10", "program": "The DFT code and BoltzTraP2 26.3.1", "known_error": "In our tests on 28 metals, its plasma frequencies missed the measured ones by 13% in the median and were mostly too high, most of all in the magnets Fe and FeSn, at 1.7 and 2.6 times the measured."}, "notes": ["BoltzTraP2 interpolated the bands from 1744 irreducible k-points. The sums over the Fermi surface are at 300 K, without spin–orbit coupling. The plasma frequency is Drude's, unscreened. All electrons are taken to have one mean free path λ, which isn't calculated. Correlations that make electrons heavier are left out."], "structure": {"cell": {"a": 7.555, "b": 4.292, "c": 7.56, "beta": 109.06}, "sites": [["La", "2m", 0.2467, 0, 0.7432], ["La", "2n", 0.2478, 0.5, 0.2518], ["Au", "1a", 0, 0, 0], ["As", "1f", 0, 0.5, 0.5], ["Se", "1e", 0.5, 0.5, 0], ["Se", "1g", 0.5, 0, 0.5]], "relaxed_in": "r²SCAN+rVV10", "starting_structure": "a calculated one from the Alexandria database"}, "values": {"plasma_frequency_eV": 2.16, "rms_fermi_velocity_1e5_m_per_s": 2.8, "resistivity_times_mean_free_path_1e-16_ohm_m2": 31.8, "lowest_plasma_frequency_eV": 1.77, "highest_plasma_frequency_eV": 2.44, "resistivity_times_mean_free_path_along_best_axis_1e-16_ohm_m2": 25.3, "resistivity_times_mean_free_path_along_worst_axis_1e-16_ohm_m2": 45.2}, "ground_state": {"method": "r²SCAN+rVV10", "program": "dft", "energy_above_hull_meV_per_atom": 71, "magnetic_order": "none"}, "notes_on_the_results": {"notes": ["The plasma frequency is 2.44 eV at 11° from [101], 2.21 at 11° from [10−1] and 1.77 along b, with a root mean square of 2.16. On their own k-mesh, these sums have 0.66 states per eV and atom at the Fermi level.", "The resistivity times λ is 25.3 × 10⁻¹⁶ Ω m² at 14° from [101], 30.4 at 14° from [10−1] and 45.2 along b, with a harmonic mean of 31.8."]}, "run_times": {"this_property": ["r²SCAN+rVV10 single point with band energies, 8 runs (8 atoms, 224 k-points): from 15 s (bands at 259 k-points) to 33 s (bands at 872 k-points) on 16 vCPUs (AMD EPYC), summing to 3.1 min.", "BoltzTraP2, band interpolation and Boltzmann transport, 4 runs (8 atoms, 4 bands): from 3 s (100 irreducible k-points) to 10 s (1,744 irreducible k-points) on 4 vCPUs (Intel Xeon), summing to 19 s.", "Together these used 51 vCPU-minutes."]}}